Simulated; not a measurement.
{"formula": "CaIn2I4", "space_group": "C2/m", "property": "effective masses", "method": {"name": "r²SCAN+rVV10 without spin–orbit coupling or phonons, as the bare bands' conductivity masses, averaged over each edge's carriers at 300 K", "program": "The DFT code and BoltzTraP2 26.3.1", "known_error": "In our tests against HSE06 with spin–orbit coupling, r²SCAN's mean masses were 8% off for the electrons of 12 semiconductors and 13% off for the holes of nine, which were mostly too light."}, "notes": ["A carrier's mass is the harmonic mean over directions.", "The distance to the next band is the least at one k-point, among the states within 0.1 eV of the edge.", "Spin–orbit coupling on its heavy atoms can change the masses markedly.", "Coordinates of k are in the reciprocal axes of the conventional cell.", "The remaining notes are on the crystal's structure and ground state.", "The gap of a halide in r²SCAN+rVV10 is typically 25 to 35% too narrow, by our tests."], "caution": "The crystal's structure or ground state is in some doubt; see the notes after the results.", "structure": {"cell": {"a": 14.932, "b": 4.579, "c": 10.129, "beta": 127.13}, "sites": [["Ca", "2a", 0, 0, 0], ["In", "4i", 0.4096, 0, 0.3022], ["I", "4i", 0.0872, 0, 0.3643], ["I", "4i", 0.3301, 0, 0.922]], "relaxed_in": "r²SCAN+rVV10", "starting_structure": "a calculated one from the Alexandria database"}, "values": {"electron_mass_mₑ": 1.1, "electron_masses_by_direction_mₑ": {"at 17° from a": 0.88, "along b": 0.97, "at 17° from the normal to the ab plane": 1.5}, "electron_density_of_states_mass_mₑ": 1.7, "effective_density_of_conduction_states_at_300_K_per_cm3": 5.4e+19, "conduction_bottom_at": "near k = (0.52, 0, −0.53)", "distance_to_the_next_conduction_band_eV": 0.04, "hole_mass_mₑ": 1.6, "hole_masses_by_direction_mₑ": {"at 11° from the normal to the bc plane": 1.3, "at 11° from c": 1.8, "along b": 1.9}, "hole_density_of_states_mass_mₑ": 1.6, "effective_density_of_valence_states_at_300_K_per_cm3": 5.3e+19, "valence_top_at": "Γ", "distance_to_the_next_valence_band_eV": 0.46}, "ground_state": {"method": "r²SCAN+rVV10", "program": "dft", "energy_above_hull_meV_per_atom": 33, "magnetic_order": "none"}, "notes_on_the_results": {"notes": ["The remaining notes are on the crystal's structure and ground state.", "The crystal's strongest bonds, judged by their lengths, formed layers before its relaxation, and now form a three-dimensional network."]}, "run_times": {"this_property": ["r²SCAN+rVV10 single point with band energies, 3 runs (7 atoms, 40 k-points): from 10 s (bands at 1 k-point) to 30 s (bands at 60 k-points) on 4 vCPUs (Intel Xeon), summing to 60 s.", "r²SCAN+rVV10 single point with band energies, 4 runs (7 atoms, 40 k-points): from 16 s (bands at 294 k-points) to 17 s (bands at 259 k-points) on 16 vCPUs (Intel Xeon), summing to 65 s.", "BoltzTraP2, band interpolation and Boltzmann transport (7 atoms, 4 bands, 612 irreducible k-points): 31 s on 4 vCPUs (AMD EPYC).", "Together these used 23 vCPU-minutes."]}}